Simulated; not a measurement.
{"formula": "TaFeRhZn", "space_group": "F-43m", "property": "altermagnetism and spin splitting", "method": {"name": "r²SCAN", "program": "dft", "known_error": "Its classing of a given order agreed with a second analysis for all 137 antiferromagnets in our tests, so it is as sure as the calculated order and structure."}, "notes": ["The values leave out spin–orbit coupling.", "The remaining notes are on the crystal's structure and ground state.", "r²SCAN puts the magnetic metals Cr, Fe and Co too low in energy beside many of their compounds, so one that has been made can seem unstable, most of all where that element is among its competing phases.", "r²SCAN can give a metal moments that are too large, or that the real one lacks, and can choose the wrong order."], "caution": "The crystal's structure or ground state is in some doubt; see the notes after the results.", "values": {"is_altermagnet": false, "largest_spin_moment_within_a_sphere_μB": 2.01}, "structure": {"cell": {"a": 6.065}, "sites": [["Ta", "4a", 0, 0, 0], ["Fe", "4c", 0.25, 0.25, 0.25], ["Rh", "4d", 0.75, 0.75, 0.75], ["Zn", "4b", 0.5, 0.5, 0.5]], "relaxed_in": "r²SCAN", "starting_structure": "a calculated one from the Open Quantum Materials Database"}, "ground_state": {"method": "r²SCAN", "program": "dft", "energy_above_hull_meV_per_atom": 98, "magnetic_order": "antiferromagnetic"}, "notes_on_the_results": {"notes": ["In the calculated order, spins are opposed in 2/3 of the Fe–Fe pairs at 4.29 Å and in none at 6.06 Å. The real crystal's pattern can be another.", "It isn't an altermagnet, since a translation takes one spin's atoms to the other's, which makes the two spins' bands the same at every k-point. None of the orders that were searched is one.", "The remaining notes are on the crystal's structure and ground state.", "In its magnetic order, a distortion strains the crystal by up to 1.1%, which is averaged out in the structure that is given."]}}